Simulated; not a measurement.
{"material": "amorphous C₇₁Si₂₉ at 2.052 g/cm³", "family": "covalent amorphous films", "design": {"base": "C", "second": "Si", "second_percent": 29, "third": null, "third_percent": 0, "fourth": null, "fourth_percent": 0, "packing": 73}, "nominal_atomic_percent": {"C": 71.0, "Si": 29.0}, "method": "One cell of this glass, which learned potentials quenched from the melt and DFT then relaxed. One cell's values scatter about the glass's. Springs hindered gas molecules from forming while it was hot, and where there is Si they also hinder any O from bonding to C or H. The density is an input. So fast a quench leaves far more dangling bonds than a real film has, and the composition may really crystallise or unmix. VASP then calculated the cells in r²SCAN+rVV10 at one k-point, without spin. A cell counts as relaxed if no force is over 0.15 eV/Å. A learned potential proposes how the ions follow a strain or a field, and directions in which it slides are pinned. That can leave one cell's modulus a fifth too high. The moduli are Voigt's averages, an upper bound. Neighbours are counted within 0.4 Å of the sum of their covalent radii but not across four-membered rings, and their means are over the atoms other than hydrogen. The mean bond length averages each kind of bond's median, and leaves out bonds to hydrogen. The formation energy is from the elements' crystals and molecules, whose runs had their own cutoff and k-meshes, with no correction. The electrons' responses are plain r²SCAN's. The spectrum is of independent electrons on a finer mesh, with the empty bands raised by HSE06's shift. The index is at 633 nm, from ε∞ in a finite field, with that spectrum's dispersion. A defect's absorption can pull a cell's index below √ε∞.", "check_against_measurements": {"summary": "Against measurements on deposited films, at their measured densities, this method's mean error, and its root-mean-square error in a change, were: Young's modulus 15% high and 31% (9 cases, and 4 with no value); index 31% high and 76% (10 cases, and 7 with no value); dielectric constant κ 4% low and 23% (13 cases, and 1 with no value). Over amorphous materials of all sorts, they were 1% high and 2% for 50 bond lengths, and 1% high and 13% for 53 coordination numbers. The index did no better than predicting no change. No formation energy or thermal conductivity was compared.", "properties": {"Young's modulus": {"bar": "missed, with an error in a change of 31%, against a bar of 22% and 143% for predicting no change", "least_change_taken_as_resolved": "37%"}, "dielectric constant κ": {"bar": "missed, with an error in a change of 23%, against a bar of 15% and 40% for predicting no change", "least_change_taken_as_resolved": "27%"}, "mean bond length": {"bar": "missed, with an error in a change of 2.7% among films, against a bar of 2% and 22% for predicting no change", "least_change_taken_as_resolved": "4%"}, "mean coordination number": {"bar": "missed, with an error in a change of 13% (15% among films), against a bar of 10% and 69% for predicting no change", "least_change_taken_as_resolved": "17%"}}, "failed": {"refractive index": "an error in a change of 76%, against a bar of 3.5% and 18% for predicting no change"}}, "doubts": ["Its gap in r²SCAN is under 0.25 eV on the spectrum's finer mesh, and defect levels often inflate such a cell's ε∞, which here is 15.1."], "atoms_in_the_cell": {"C": 71, "Si": 29}, "density_g_per_cm3": 2.052, "youngs_modulus_gpa": 147.169, "mean_coordination": 3.32, "mean_bond_length_angstrom": 1.743, "formation_energy_ev_per_atom": 0.568, "pressure_gpa": -2.609, "bulk_modulus_gpa": 98.774, "shear_modulus_gpa": 58.789, "electronic_dielectric_constant": 15.115, "hse06_gap_between_levels_at_gamma_ev": 0.436, "failures": [], "structure_from_the_learned_potential": {"cubic_cell_side_angstrom": 11.05, "positions_angstrom": {"C": [[5.507, 0.749, 3.02], [9.729, 3.747, 3.865], [8.459, 4.772, 0.484], [10.566, 0.872, 5.336], [10.939, 4.049, 4.803], [10.984, 2.398, 10.86], [4.734, 3.243, 7.337], [6.612, 0.491, 4.051], [9.201, 1.187, 5.804], [10.959, 10.546, 5.134], [3.037, 0.946, 4.103], [4.519, 1.662, 0.575], [9.509, 0.332, 0.877], [6.939, 5.152, 9.618], [2.508, 9.42, 1.609], [5.56, 2.169, 2.641], [8.575, 3.022, 4.151], [7.187, 11.027, 0.142], [4.871, 6.958, 3.451], [4.017, 3.906, 1.797], [3.929, 6.152, 2.792], [4.631, 2.602, 1.61], [8.66, 0.284, 6.927], [8.419, 9.036, 0.971], [9.62, 4.51, 2.58], [9.519, 8.198, 1.457], [5.643, 9.313, 9.246], [7.309, 8.351, 0.444], [10.804, 8.671, 1.544], [5.709, 4.766, 3.568], [3.748, 1.6, 10.378], [5.983, 6.067, 3.935], [1.016, 8.278, 4.015], [3.947, 4.359, 6.978], [1.787, 10.61, 1.021], [7.352, 0.661, 7.701], [6.845, 6.516, 9.96], [9.792, 5.918, 2.633], [1.915, 3.241, 6.123], [7.498, 7.011, 0.024], [7.27, 10.366, 4.265], [1.779, 0.801, 4.659], [8.076, 2.873, 10.069], [10.828, 10.855, 8.315], [9.106, 3.905, 1.388], [7.796, 4.23, 10.362], [4.399, 1.786, 7.27], [0.63, 1.646, 5.021], [2.935, 6.593, 1.778], [5.948, 3.512, 8.09], [4.454, 4.799, 2.781], [8.427, 10.501, 0.747], [3.153, 5.894, 9.355], [0.772, 3.046, 5.308], [10.145, 9.41, 5.103], [1.129, 2.356, 10.513], [10.715, 8.265, 4.524], [8.306, 1.998, 5.137], [9.261, 6.757, 1.636], [4.529, 9.958, 8.392], [0.151, 5.406, 5.098], [1.892, 9.359, 4.277], [2.669, 4.403, 6.314], [8.409, 6.168, 0.709], [6.028, 4.773, 8.611], [9.747, 11.017, 7.787], [2.899, 4.757, 10.099], [4.909, 8.389, 3.428], [1.276, 10.503, 4.766], [6.815, 1.691, 5.005], [4.056, 0.319, 3.55]], "Si": [[5.664, 0.282, 1.117], [3.522, 8.146, 0.691], [2.127, 0.631, 10.658], [7.154, 2.264, 8.662], [4.998, 9.598, 6.483], [9.968, 6.581, 4.362], [6.645, 8.777, 3.702], [7.505, 6.873, 4.684], [3.308, 7.661, 6.453], [2.882, 4.96, 0.833], [4.484, 5.869, 7.981], [5.817, 0.831, 6.402], [3.485, 9.588, 3.259], [8.401, 9.851, 5.696], [1.766, 5.931, 5.822], [2.821, 9.112, 8.193], [5.667, 9.168, 0.099], [4.656, 0.797, 8.924], [6.734, 10.884, 9.36], [6.083, 7.593, 8.642], [2.52, 7.544, 9.807], [2.495, 1.909, 7.358], [2.672, 2.985, 9.574], [6.644, 3.14, 3.742], [6.985, 8.206, 6.548], [9.269, 2.218, 0.391], [0.03, 10.428, 1.185], [1.551, 11.015, 8.448], [1.381, 7.938, 2.189]]}}, "structure_relaxed_by_dft": {"cubic_cell_side_angstrom": 11.05, "positions_angstrom": {"C": [[5.487, 0.748, 3.102], [9.753, 3.73, 3.882], [8.44, 4.683, 0.508], [10.552, 0.87, 5.36], [10.949, 4.053, 4.815], [10.96, 2.339, 10.846], [4.711, 3.193, 7.342], [6.627, 0.53, 4.107], [9.2, 1.204, 5.842], [10.98, 10.551, 5.207], [3.016, 0.943, 4.163], [4.546, 1.798, 0.511], [9.392, 0.261, 0.917], [6.944, 5.055, 9.623], [2.526, 9.471, 1.555], [5.769, 2.216, 2.47], [8.585, 3.045, 4.199], [7.0, 10.797, 0.22], [4.884, 7.032, 3.485], [3.98, 3.962, 1.857], [3.946, 6.216, 2.843], [4.625, 2.713, 1.564], [8.656, 0.238, 6.915], [8.425, 8.933, 0.979], [9.649, 4.453, 2.584], [9.545, 8.121, 1.45], [5.664, 9.248, 9.212], [7.376, 8.251, 0.37], [10.813, 8.625, 1.559], [5.725, 4.806, 3.618], [3.736, 1.585, 10.353], [6.003, 6.118, 3.962], [1.061, 8.341, 3.959], [3.946, 4.32, 6.996], [1.719, 10.656, 1.023], [7.349, 0.616, 7.672], [6.879, 6.437, 9.924], [9.848, 5.866, 2.604], [1.871, 3.233, 6.183], [7.539, 6.914, 11.033], [7.327, 10.42, 4.275], [1.774, 0.832, 4.754], [8.031, 2.772, 10.108], [10.792, 10.882, 8.397], [9.1, 3.818, 1.418], [7.767, 4.146, 10.393], [4.356, 1.738, 7.269], [0.594, 1.66, 5.006], [2.998, 6.674, 1.776], [5.958, 3.436, 8.065], [4.459, 4.856, 2.834], [8.346, 10.386, 0.797], [3.203, 5.91, 9.375], [0.75, 3.06, 5.321], [10.188, 9.391, 5.123], [1.083, 2.387, 10.432], [10.769, 8.278, 4.495], [8.309, 2.045, 5.212], [9.299, 6.677, 1.604], [4.516, 9.906, 8.359], [0.15, 5.426, 5.096], [1.91, 9.418, 4.276], [2.648, 4.386, 6.335], [8.422, 6.078, 0.703], [6.034, 4.684, 8.617], [9.723, 11.017, 7.826], [2.922, 4.745, 10.108], [4.935, 8.477, 3.432], [1.316, 10.513, 4.892], [6.799, 1.745, 5.045], [4.064, 0.455, 3.574]], "Si": [[5.951, 0.841, 1.244], [3.557, 8.211, 0.611], [2.12, 0.635, 10.642], [7.196, 2.231, 8.617], [4.972, 9.544, 6.451], [10.002, 6.602, 4.313], [6.679, 8.857, 3.641], [7.54, 6.935, 4.663], [3.282, 7.64, 6.494], [2.912, 5.058, 0.834], [4.526, 5.826, 7.982], [5.792, 0.796, 6.407], [3.461, 9.657, 3.209], [8.433, 9.797, 5.714], [1.793, 5.92, 5.774], [2.793, 9.046, 8.268], [5.797, 9.152, 0.045], [4.628, 0.739, 8.904], [6.699, 10.836, 9.31], [6.107, 7.522, 8.628], [2.291, 7.502, 9.876], [2.46, 1.862, 7.342], [2.665, 2.982, 9.528], [6.682, 3.194, 3.748], [6.975, 8.177, 6.553], [9.229, 2.14, 0.417], [11.007, 10.403, 1.208], [1.527, 10.984, 8.445], [1.433, 7.946, 2.148]]}}, "run_times": ["melt and quenches on learned NEPs in LAMMPS, and an anneal on PET-MAD-S 1.6, 6 runs (100 atoms): 2,473 to 3,717 s each on 4 vCPUs (AMD EPYC, Intel Xeon).", "r²SCAN+rVV10 relaxation in VASP, 5 runs (100 atoms): 272 to 981 s each on 16 vCPUs (AMD EPYC, Intel Xeon).", "r²SCAN response to a field in VASP, with no result, 3 runs: 43 to 57 s each on 16 vCPUs (Intel Xeon).", "r²SCAN+rVV10 elastic constants in VASP, 5 runs (100 atoms): 595 to 997 s each on 16 vCPUs (AMD EPYC, Intel Xeon).", "HSE06 levels in VASP, 4 runs (100 atoms): 78 to 185 s each on 16 vCPUs (AMD EPYC, Intel Xeon).", "r²SCAN optical spectrum in VASP, 4 runs (100 atoms): 283 to 517 s each on 16 vCPUs (AMD EPYC, Intel Xeon).", "r²SCAN response to a field in VASP (100 atoms): 1,815 s on 16 vCPUs (AMD EPYC).", "a step, with no result: 6,878 s on 16 vCPUs (AMD EPYC).", "r²SCAN+rVV10 force constants in VASP (100 atoms): 624 s on 16 vCPUs (AMD EPYC)."]}